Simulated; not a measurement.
{"formula": "NaLaSe2", "space_group": "R-3m", "property": "spin–orbit splittings at the band edges", "method": {"name": "r²SCAN with spin–orbit coupling", "program": "dft", "known_error": "In our tests on 11 semiconductors with no atom heavier than tellurium, r²SCAN's split-off energies were typically 5% under the measured ones (in Carrier and Wei, arXiv:cond-mat/0403409), while its gaps are usually too narrow, and its spin splittings have had only one test against measurement (Sakano et al., arXiv:1205.3005)."}, "notes": ["The bands, and so the gap, were made self-consistent with spin–orbit coupling, with no atom moved.", "The crystal has an inversion, which with time reversal keeps every level twofold, so no band's spins are split.", "Coordinates of k are in the reciprocal axes of the conventional cell.", "The remaining notes are on the crystal's structure and ground state.", "The gap in r²SCAN+rVV10 is typically 20 to 30% too narrow, by our tests."], "values": {"r²SCAN_gap_without_the_coupling_eV": 2.48, "r²SCAN_gap_with_the_coupling_eV": 2.41, "valence_top_at": "Γ", "conduction_bottom_at": "zone-boundary point k = (0, 0.5, 1)", "valence_spin_splitting_meV": 0, "valence_spin_splitting_coefficient_α_eV_Å": 0, "conduction_spin_splitting_meV": 0, "conduction_spin_splitting_coefficient_α_eV_Å": 0}, "structure": {"cell": {"a": 4.351, "c": 20.517}, "sites": [["Na", "3a", 0, 0, 0], ["La", "3b", 0, 0, 0.5], ["Se", "6c", 0, 0, 0.2474]], "relaxed_in": "r²SCAN+rVV10", "starting_structure": "a calculated one from the Materials Project"}, "ground_state": {"method": "r²SCAN+rVV10", "program": "dft", "energy_above_hull_meV_per_atom": 0, "magnetic_order": "none"}, "notes_on_the_results": {"notes": ["Without the coupling, neither edge is a threefold level that lies clear of the other bands, so no split-off energy is given."]}, "run_times": {"this_property": ["r²SCAN single point, 2 runs (4 atoms): 5 s (108 k-points) and 7 s (392 k-points) on 4 vCPUs (AMD EPYC).", "r²SCAN single point with band energies, 2 runs (4 atoms, 108 k-points): 7 s (bands at 30 k-points) and 8 s (bands at 69 k-points) on 4 vCPUs (AMD EPYC).", "r²SCAN+SOC single point with band energies (4 atoms, 108 k-points, with a search for the band edges over many further k-points): 7 s on 16 vCPUs (AMD EPYC).", "Together these used 3.7 vCPU-minutes."]}}